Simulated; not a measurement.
{"material": "amorphous Si₇₇Y₁₇La₆ oxide", "family": "silicate glasses and oxynitrides", "design": {"base": "Si", "second": "Y", "second_percent": 17, "third": "La", "third_percent": 6, "fourth": null, "fourth_percent": 0, "nitrogen": 0}, "nominal_atomic_percent": {"La": 2.08, "O": 65.34, "Si": 26.69, "Y": 5.89}, "method": "One cell of this glass, which learned potentials quenched from the melt and DFT then relaxed. One cell's values scatter about the glass's. Springs kept the hot anions from pairing. So fast a quench leaves more disorder than a real glass has, and the composition may really crystallise or unmix. VASP then calculated the cells in r²SCAN+rVV10 at one k-point, without spin. A cell counts as relaxed if no force is over 0.15 eV/Å. A learned potential proposes how the ions follow a strain or a field, and directions in which it slides are pinned. That can leave one cell's modulus a fifth too high. The moduli are Voigt's averages, an upper bound. Neighbours are counted within 1.32 times the cation's usual distance to its three nearest anions, and their means are over the cations. The mean bond length averages each kind of bond's median. The formation energy is from the elements' crystals and molecules, whose runs had their own cutoff and k-meshes, with no correction. The electrons' responses are plain r²SCAN's. The spectrum is of independent electrons on a finer mesh, with the empty bands raised by HSE06's shift. Tauc's line is fitted where α is 30,000 to 200,000 per cm, and no gap is given where it ends well below the cells' lowest transitions. The index is at 633 nm, from ε∞ in a finite field, with that spectrum's dispersion.", "check_against_measurements": {"summary": "Against measurements on dense films and bulk glasses of oxides and oxynitrides, this method's mean error, and its root-mean-square error in a change, were: density 1% low and 5% (45 cases); Young's modulus 18% low and 21% (29 cases); index 1% high and 3% (34 cases); dielectric constant κ 3% low and 37% (76 cases); Tauc gap 13% low and 23% (31 cases, and 1 with no value). Over amorphous materials of all sorts, they were 1% high and 2% for 50 bond lengths, and 1% high and 13% for 53 coordination numbers. No formation energy or thermal conductivity was compared.", "properties": {"density": {"bar": "met", "least_change_taken_as_resolved": "12%"}, "Young's modulus": {"bar": "missed, with an error in a change of 21% (23% among films), against a bar of 11% and 64% for predicting no change", "least_change_taken_as_resolved": "26%"}, "refractive index": {"bar": "missed, with an error in a change of 4.1% among films, against a bar of 3.5% and 19% for predicting no change", "least_change_taken_as_resolved": "7%"}, "dielectric constant κ": {"bar": "missed, with an error in a change of 37% (45% among films), against a bar of 15% and 90% for predicting no change", "least_change_taken_as_resolved": "57%"}, "Tauc gap": {"bar": "missed, with an error in a change of 23%, against a bar of 9% and 39% for predicting no change", "least_change_taken_as_resolved": "26%"}, "mean bond length": {"bar": "missed, with an error in a change of 2.7% among films, against a bar of 2% and 22% for predicting no change", "least_change_taken_as_resolved": "4%"}, "mean coordination number": {"bar": "missed, with an error in a change of 13% (15% among films), against a bar of 10% and 69% for predicting no change", "least_change_taken_as_resolved": "17%"}}}, "atoms_in_the_cell": {"La": 2, "O": 66, "Si": 27, "Y": 6}, "density_g_per_cm3": 3.042, "youngs_modulus_gpa": 71.477, "mean_coordination": 4.514, "mean_bond_length_angstrom": 1.853, "formation_energy_ev_per_atom": -3.162, "static_dielectric_constant": 6.784, "refractive_index": 1.6, "tauc_gap_ev": 6.371, "bulk_modulus_gpa": 41.193, "shear_modulus_gpa": 29.516, "electronic_dielectric_constant": 2.524, "hse06_gap_between_levels_at_gamma_ev": 5.643, "failures": [], "structure_from_the_learned_potential": {"cubic_cell_side_angstrom": 11.311, "positions_angstrom": {"La": [[6.144, 7.419, 1.037], [1.857, 6.435, 11.141]], "O": [[8.481, 3.183, 6.096], [2.763, 10.064, 3.059], [1.849, 3.297, 4.729], [8.612, 5.115, 3.928], [9.602, 4.83, 1.496], [11.086, 4.248, 3.476], [9.191, 5.749, 10.343], [11.098, 10.626, 5.771], [11.029, 4.332, 6.052], [1.888, 0.971, 5.949], [2.635, 4.101, 0.049], [0.827, 8.381, 4.841], [3.379, 1.341, 3.765], [7.63, 10.322, 8.545], [6.506, 5.493, 5.566], [3.579, 9.81, 10.913], [7.368, 7.504, 4.023], [0.929, 9.534, 0.215], [10.443, 7.476, 0.553], [1.727, 0.408, 10.489], [1.472, 5.831, 4.752], [3.715, 4.871, 7.305], [10.497, 10.756, 2.181], [6.991, 1.266, 4.161], [9.341, 1.694, 3.039], [10.31, 9.944, 9.228], [5.031, 0.622, 10.255], [6.235, 5.417, 2.929], [11.126, 7.43, 9.475], [3.976, 2.633, 6.039], [10.68, 1.77, 6.367], [11.151, 8.486, 7.216], [7.98, 8.945, 1.661], [6.047, 0.65, 6.329], [9.937, 3.505, 8.233], [4.601, 8.409, 2.154], [2.461, 7.194, 6.724], [6.939, 5.041, 0.496], [9.523, 8.638, 5.134], [10.69, 1.54, 9.727], [3.011, 6.634, 9.213], [4.351, 0.222, 1.546], [7.214, 3.002, 2.315], [2.81, 2.676, 8.544], [8.554, 8.196, 9.966], [4.204, 6.102, 0.455], [0.054, 1.673, 1.269], [4.971, 4.099, 10.113], [4.869, 3.71, 1.438], [1.613, 9.43, 9.061], [10.444, 6.809, 3.157], [0.347, 1.096, 3.94], [0.165, 4.491, 10.831], [7.45, 0.383, 1.728], [8.625, 10.636, 10.988], [7.939, 2.011, 9.017], [6.109, 9.965, 0.257], [5.004, 7.067, 7.308], [5.566, 2.942, 7.873], [9.05, 3.318, 10.746], [1.941, 7.749, 2.005], [7.417, 7.791, 6.555], [7.349, 10.004, 5.027], [5.097, 10.764, 4.027], [7.095, 5.631, 8.12], [3.265, 7.741, 4.286]], "Si": [[8.686, 9.768, 9.552], [3.946, 3.302, 7.639], [2.022, 7.265, 5.183], [9.448, 2.465, 9.384], [7.229, 5.891, 4.134], [4.731, 10.886, 0.093], [7.585, 10.284, 0.947], [9.946, 4.594, 11.265], [4.198, 4.493, 0.14], [9.967, 5.323, 2.992], [0.146, 8.841, 8.734], [9.991, 3.224, 6.627], [10.764, 1.013, 2.605], [6.337, 11.24, 4.923], [7.914, 8.512, 5.195], [6.484, 6.512, 6.97], [3.867, 11.258, 3.076], [6.355, 4.238, 1.751], [2.772, 2.043, 5.098], [3.156, 8.451, 2.813], [3.529, 6.447, 7.725], [2.041, 10.138, 10.509], [10.959, 9.04, 5.739], [0.712, 4.427, 4.769], [9.797, 7.239, 10.447], [0.326, 0.8, 5.524], [7.787, 1.573, 2.751]], "Y": [[7.002, 4.209, 9.655], [1.487, 2.609, 10.26], [6.454, 2.939, 5.837], [11.178, 8.564, 2.23], [6.288, 0.715, 8.548], [10.889, 11.295, 11.285]]}}, "structure_relaxed_by_dft": {"cubic_cell_side_angstrom": 11.275, "positions_angstrom": {"La": [[6.134, 7.408, 1.031], [1.812, 6.411, 11.152]], "O": [[8.435, 3.212, 6.095], [2.733, 10.048, 3.069], [1.832, 3.288, 4.743], [8.548, 5.091, 3.951], [9.512, 4.787, 1.521], [11.041, 4.232, 3.477], [9.142, 5.693, 10.309], [11.048, 10.594, 5.775], [10.988, 4.358, 6.055], [1.883, 0.963, 5.957], [2.608, 4.096, 0.075], [0.84, 8.368, 4.797], [3.379, 1.351, 3.774], [7.595, 10.246, 8.497], [6.441, 5.498, 5.572], [3.607, 9.778, 10.828], [7.312, 7.485, 3.991], [0.96, 9.446, 0.165], [10.461, 7.378, 0.545], [1.74, 0.379, 10.419], [1.483, 5.824, 4.716], [3.724, 4.884, 7.296], [10.488, 10.723, 2.151], [7.009, 1.275, 4.145], [9.357, 1.715, 2.993], [10.286, 9.882, 9.17], [5.043, 0.664, 10.238], [6.178, 5.381, 2.937], [11.085, 7.369, 9.417], [3.963, 2.644, 6.054], [10.633, 1.788, 6.323], [11.1, 8.409, 7.158], [8.0, 8.921, 1.653], [6.014, 0.659, 6.289], [9.9, 3.491, 8.233], [4.581, 8.436, 2.119], [2.45, 7.189, 6.706], [6.901, 5.04, 0.485], [9.499, 8.613, 5.066], [10.65, 1.501, 9.695], [2.956, 6.637, 9.201], [4.316, 0.229, 1.531], [7.206, 3.011, 2.311], [2.784, 2.699, 8.55], [8.534, 8.151, 9.962], [4.177, 6.09, 0.503], [0.128, 1.66, 1.234], [4.92, 4.138, 10.051], [4.856, 3.667, 1.409], [1.622, 9.379, 8.971], [10.367, 6.781, 3.165], [0.373, 1.074, 3.922], [0.135, 4.451, 10.838], [7.456, 0.402, 1.708], [8.619, 10.602, 10.932], [7.908, 1.959, 8.97], [6.112, 9.945, 0.261], [4.985, 7.098, 7.33], [5.564, 2.94, 7.866], [8.994, 3.257, 10.738], [1.922, 7.724, 2.024], [7.41, 7.773, 6.525], [7.349, 9.988, 4.992], [5.101, 10.736, 3.983], [7.072, 5.642, 8.125], [3.289, 7.729, 4.276]], "Si": [[8.663, 9.717, 9.508], [3.937, 3.318, 7.66], [2.034, 7.255, 5.159], [9.405, 2.425, 9.36], [7.164, 5.876, 4.136], [4.731, 10.863, 0.087], [7.591, 10.262, 0.939], [9.873, 4.544, 11.258], [4.17, 4.491, 0.143], [9.898, 5.289, 3.009], [0.154, 8.775, 8.671], [9.948, 3.24, 6.62], [10.776, 1.017, 2.572], [6.331, 11.217, 4.888], [7.892, 8.488, 5.154], [6.455, 6.518, 6.972], [3.849, 11.233, 3.064], [6.326, 4.227, 1.742], [2.768, 2.043, 5.112], [3.148, 8.442, 2.807], [3.51, 6.454, 7.724], [2.064, 10.075, 10.421], [10.924, 9.007, 5.696], [0.709, 4.429, 4.769], [9.774, 7.174, 10.408], [0.324, 0.799, 5.512], [7.797, 1.589, 2.734]], "Y": [[6.958, 4.17, 9.607], [1.465, 2.595, 10.283], [6.415, 2.948, 5.818], [11.116, 8.521, 2.23], [6.253, 0.673, 8.497], [10.887, 11.221, 11.223]]}}, "run_times": ["melt and quench on the learned potential PET-MAD-S 1.6 (with VASP's single points, to correct its pressure), 6 runs (101 atoms): 6,676 to 8,158 s each on 4 vCPUs (AMD EPYC).", "r²SCAN+rVV10 relaxation in VASP, 6 runs (101 atoms): 364 to 1,110 s each on 16 vCPUs (AMD EPYC, Intel Xeon).", "r²SCAN response to a field in VASP, 4 runs (101 atoms): 2,194 to 2,552 s each on 16 vCPUs (AMD EPYC).", "r²SCAN+rVV10 force constants in VASP, 4 runs (101 atoms): 618 to 906 s each on 16 vCPUs (AMD EPYC).", "r²SCAN+rVV10 elastic constants in VASP, 6 runs (101 atoms): 864 to 1,700 s each on 16 vCPUs (AMD EPYC).", "HSE06 levels in VASP, 4 runs (101 atoms): 259 to 518 s each on 16 vCPUs (AMD EPYC, Intel Xeon).", "r²SCAN optical spectrum in VASP, 4 runs (101 atoms): 618 to 1,346 s each on 16 vCPUs (AMD EPYC).", "r²SCAN response to a field in VASP (again, by damped steps, as the Born charges had missed their sum rule), 2 runs (101 atoms): 2,944 to 3,013 s each on 16 vCPUs (AMD EPYC)."]}